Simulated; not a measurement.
{"formula": "RhPd3B2", "space_group": "C2/m", "property": "optical response and colour of a metal", "method": {"name": "r²SCAN", "program": "dft", "known_error": "In our tests on 21 metals, its reflectance near 633 nm missed the measured one by 4 percentage points in the median, but by 19 to 28 in copper, TiN and AuAl₂, and in an earlier test by 38 in VN."}, "notes": ["The spectrum is that of independent particles, without local fields or spin–orbit coupling. The free electrons' damping isn't calculated, but taken as 0.1 eV. The transitions between bands are smeared by 0.1 eV, and their lifetimes, which would smooth peaks and dips, are left out.", "A reflectance is a flat surface's at normal incidence, and the colour is that of its mirror reflection in daylight. They and ε are means over polarisations. The film is free-standing and has that mean ε, and the sunlight is AM1.5G. The sphere is far smaller than the wavelength, and a value for a range is a mean over photon energy.", "The lowest plasmon is taken as the first energy at which ε₁ rises through zero with an ε₂ under 2, or under 5 if that zero is sharp."], "structure": {"cell": {"a": 12.411, "b": 3.25, "c": 8.366, "beta": 117.44}, "sites": [["Rh", "4i", 0.0733, 0, 0.1808], ["Pd", "4i", 0.1753, 0, 0.5462], ["Pd", "4i", 0.2886, 0, 0.9103], ["Pd", "4i", 0.4384, 0, 0.2924], ["B", "4i", 0.1108, 0, 0.9214], ["B", "4i", 0.3709, 0, 0.6486]], "relaxed_in": "r²SCAN", "starting_structure": "a calculated one from the Alexandria database"}, "values": {"unscreened_plasma_energy_of_free_electrons_eV": 4.39, "least_unscreened_plasma_energy_over_polarisations_eV": 3.79, "polarisation_of_plasmon_and_onset": "in the direction in which the crystal conducts best", "lowest_plasmon_eV": null, "interband_onset_eV": null, "reflectance_percent": {"450 nm": 46, "550 nm": 50, "633 nm": 52, "650 nm": 53}, "permittivity_at_633_nm": {"ε1": -0.64, "ε2": 18}, "interband_ε2": {"0.5 eV": 36, "0.75 eV": 27, "1 eV": 28, "1.25 eV": 36, "1.5 eV": 21, "2 eV": 17, "3 eV": 12, "5 eV": 7.9}, "plasmonic_quality_−ε1/ε2_at_633_nm": 0.04, "colour_CIELAB": {"L*": 76, "a*": 1, "b*": 4, "C*": 4}, "sunlight_absorbed_by_an_opaque_piece_percent": 43, "daylight_through_a_10_nm_film_percent": 28, "width_of_hyperbolic_range_eV": 0.0, "absorption_of_a_small_sphere_in_water_um2_per_um3": {"400 to 700 nm": 18, "700 to 1350 nm": 5.6}, "mean_interband_ε2_from_800_to_2500_nm": 30}, "ground_state": {"method": "r²SCAN", "program": "dft", "energy_above_hull_meV_per_atom": 38, "magnetic_order": "none"}, "notes_on_the_results": {"notes": ["The free electrons' plasma energy is 4.39 eV (5.0 at 24° from c, 4.3 along b and 3.8 at 52° from a). The plasmon is given for light polarised in the direction in which the crystal conducts best. That polarisation's ε₁ first rises through zero at 2.58 eV, but with an ε₂ of 10 that is too damped to count as a plasmon. That polarisation has no plasmon up to 24 eV.", "Up to 8 eV, the mean ε₂ of the transitions between bands has a local peak of 39 at 1.2 eV. For light polarised in the direction in which the crystal conducts best, the ε₂ of the transitions between bands is already over 1 at 0.3 eV, the lowest energy that is looked at, so no onset is given.", "At 633 nm, by axis, ε is −1.3 + 13i at 9° from c, −0.98 + 19i along b and 0.40 + 22i nearly perpendicular to the bc plane. Depending on the polarisation, the reflectance runs from 49 to 55%, a contrast of 6 points.", "The absorption of a small sphere of it in water has no strong, clear peak between 0.5 and 5 eV, but rises to 53 μm² per μm³ by 5 eV. The sphere's plasmon needs ε₁ near −3.5 and a small ε₂.", "From 2.17 eV to 5.07 eV, ε₁ is negative for one polarisation and positive for another, and that is the widest of several such stretches. But to count as hyperbolic it has to be larger in size than ε₂ in both, and no such range is 0.05 eV wide. Within that stretch it comes nearest at 2.34 eV, where ε is −1.1 + 12i at 20° from a and 1.4 + 16i along b."]}, "run_times": {"this_property": ["r²SCAN single point with independent-particle optics (12 atoms, 432 k-points, 216-point k-mesh for the optics, 168 bands, k·p interpolation between the k-points): 62 s on 16 vCPUs (Intel Xeon)."]}}